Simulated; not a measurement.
{"formula": "Co(C10H8N2)(C2O4)", "space_group": "C2", "property": "Raman spectrum", "method": {"name": "harmonic modes at Γ, from force constants by displacements in r²SCAN+rVV10", "program": "The DFT code, with our own scripts for the modes and their symmetries", "known_error": "In our tests on 11 magnets with a gap, ten of them with a U, half of 62 measured Raman lines were met within 1.2%, and nine in ten within 3.8%."}, "notes": ["Only a few kinds of bond are examined in naming a mode's motion, so it may also stretch others.", "Scattering by magnons is left out.", "The remaining notes are on the crystal's structure and ground state.", "Without a U, the gap in r²SCAN+rVV10 of a compound with moments on an open d shell can be several times too narrow.", "r²SCAN+rVV10 can choose the wrong magnetic order, or give one to a crystal that really has none."], "caution": "Some of these results are doubtful; see the notes after them.", "values": {"lines_allowed_by_symmetry": 78, "strongest_line_cm-1": null, "strongest_line_percent_of_area": null, "strongest_line_efficiency_1e-9_per_cm_per_sr": null, "total_efficiency_1e-9_per_cm_per_sr": null, "lines": [{"frequency_cm-1": 67, "symmetry": "A", "kinetic_energy_and_motion": "C 61%, O 20%"}, {"frequency_cm-1": 69, "symmetry": "B", "kinetic_energy_and_motion": "C 69%; turns C₁₀H₈N₂ groups"}, {"frequency_cm-1": 70, "symmetry": "B", "kinetic_energy_and_motion": "C 63%; turns C₁₀H₈N₂ groups"}, {"frequency_cm-1": 82, "symmetry": "A", "kinetic_energy_and_motion": "C 79%, H 21%; bends C₁₀H₈N₂ groups"}, {"frequency_cm-1": 104, "symmetry": "A", "kinetic_energy_and_motion": "O 41%, C 39%"}, {"frequency_cm-1": 116, "symmetry": "B", "kinetic_energy_and_motion": "C 56%, Co 20%, O 18%"}, {"frequency_cm-1": 174, "symmetry": "B", "kinetic_energy_and_motion": "O 47%, C 43%; shifts C₂O₄ groups"}, {"frequency_cm-1": 176, "symmetry": "A", "kinetic_energy_and_motion": "O 44%, C 37%, N 15%"}, {"frequency_cm-1": 188, "symmetry": "B", "kinetic_energy_and_motion": "O 57%, C 31%"}, {"frequency_cm-1": 189, "symmetry": "A", "kinetic_energy_and_motion": "O 44%, C 30%, N 20%"}, {"frequency_cm-1": 208, "symmetry": "A", "kinetic_energy_and_motion": "O 64%, C 20%; bends C₂O₄ groups"}, {"frequency_cm-1": 220, "symmetry": "B", "kinetic_energy_and_motion": "C 41%, O 32%"}, {"frequency_cm-1": 229, "symmetry": "B", "kinetic_energy_and_motion": "Co 63%, C 25%"}, {"frequency_cm-1": 264, "symmetry": "B", "kinetic_energy_and_motion": "Co 64%, C 19%"}, {"frequency_cm-1": 273, "symmetry": "B", "kinetic_energy_and_motion": "O 92%; turns C₂O₄ groups"}, {"frequency_cm-1": 299, "symmetry": "B", "kinetic_energy_and_motion": "C 53%, N 32%; bends C₁₀H₈N₂ groups"}, {"frequency_cm-1": 326, "symmetry": "A", "kinetic_energy_and_motion": "Co 56%, O 31%"}, {"frequency_cm-1": 364, "symmetry": "A", "kinetic_energy_and_motion": "C 66%, N 26%; bends C₁₀H₈N₂ groups"}, {"frequency_cm-1": 394, "symmetry": "B", "kinetic_energy_and_motion": "C 69%, H 31%; bends C₁₀H₈N₂ groups"}, {"frequency_cm-1": 402, "symmetry": "A", "kinetic_energy_and_motion": "O 57%, C 26%; stretches Co–O"}, {"frequency_cm-1": 403, "symmetry": "A", "kinetic_energy_and_motion": "C 69%, H 29%; bends C₁₀H₈N₂ groups"}, {"frequency_cm-1": 417, "symmetry": "A", "kinetic_energy_and_motion": "C 46%, O 34%; bends C₁₀H₈N₂ groups"}, {"frequency_cm-1": 461, "symmetry": "B", "kinetic_energy_and_motion": "C 70%, O 30%; bends C₂O₄ groups"}, {"frequency_cm-1": 506, "symmetry": "A", "kinetic_energy_and_motion": "C 59%, N 20%, H 18%; bends C₁₀H₈N₂ groups"}, {"frequency_cm-1": 507, "symmetry": "A", "kinetic_energy_and_motion": "O 86%; bends C₂O₄ groups"}, {"frequency_cm-1": 588, "symmetry": "B", "kinetic_energy_and_motion": "O 78%, C 19%; bends C₂O₄ groups"}, {"frequency_cm-1": 590, "symmetry": "B", "kinetic_energy_and_motion": "C 49%, H 26%, N 20%; bends C₁₀H₈N₂ groups"}, {"frequency_cm-1": 645, "symmetry": "B", "kinetic_energy_and_motion": "C 67%, N 28%; bends C₁₀H₈N₂ groups"}, {"frequency_cm-1": 669, "symmetry": "A", "kinetic_energy_and_motion": "C 90%; bends C₁₀H₈N₂ groups"}, {"frequency_cm-1": 686, "symmetry": "B", "kinetic_energy_and_motion": "C 90%; bends C₁₀H₈N₂ groups"}, {"frequency_cm-1": 758, "symmetry": "A", "kinetic_energy_and_motion": "C 65%, N 19%, H 16%; bends C₁₀H₈N₂ groups"}, {"frequency_cm-1": 773, "symmetry": "B", "kinetic_energy_and_motion": "C 57%, H 23%, N 17%; bends C₁₀H₈N₂ groups"}, {"frequency_cm-1": 785, "symmetry": "A", "kinetic_energy_and_motion": "C 74%, N 17%"}, {"frequency_cm-1": 795, "symmetry": "B", "kinetic_energy_and_motion": "O 71%, C 27%; bends C₂O₄ groups"}, {"frequency_cm-1": 839, "symmetry": "A", "kinetic_energy_and_motion": "H 73%, C 23%; bends C₁₀H₈N₂ groups"}, {"frequency_cm-1": 851, "symmetry": "A", "kinetic_energy_and_motion": "C 87%; bends C₂O₄ groups"}, {"frequency_cm-1": 891, "symmetry": "B", "kinetic_energy_and_motion": "H 61%, C 38%; bends C₁₀H₈N₂ groups"}, {"frequency_cm-1": 896, "symmetry": "A", "kinetic_energy_and_motion": "H 43%, O 34%, C 23%"}, {"frequency_cm-1": 908, "symmetry": "A", "kinetic_energy_and_motion": "O 40%, H 37%, C 23%"}, {"frequency_cm-1": 915, "symmetry": "B", "kinetic_energy_and_motion": "H 80%, C 20%; bends C₁₀H₈N₂ groups"}, {"frequency_cm-1": 1005, "symmetry": "B", "kinetic_energy_and_motion": "H 74%, C 26%; bends C₁₀H₈N₂ groups"}, {"frequency_cm-1": 1007, "symmetry": "A", "kinetic_energy_and_motion": "H 78%, C 22%; bends C₁₀H₈N₂ groups"}, {"frequency_cm-1": 1011, "symmetry": "B", "kinetic_energy_and_motion": "H 68%, C 31%; bends C₁₀H₈N₂ groups"}, {"frequency_cm-1": 1016, "symmetry": "A", "kinetic_energy_and_motion": "H 60%, C 34%; bends C₁₀H₈N₂ groups"}, {"frequency_cm-1": 1026, "symmetry": "B", "kinetic_energy_and_motion": "C 61%, N 33%; stretches C–C symmetrically"}, {"frequency_cm-1": 1038, "symmetry": "A", "kinetic_energy_and_motion": "C 50%, N 34%, H 15%"}, {"frequency_cm-1": 1063, "symmetry": "B", "kinetic_energy_and_motion": "C 85%; bends C₁₀H₈N₂ groups"}, {"frequency_cm-1": 1098, "symmetry": "B", "kinetic_energy_and_motion": "H 51%, C 39%"}, {"frequency_cm-1": 1103, "symmetry": "A", "kinetic_energy_and_motion": "C 57%, H 36%"}, {"frequency_cm-1": 1134, "symmetry": "A", "kinetic_energy_and_motion": "H 65%, C 28%; bends C₁₀H₈N₂ groups"}, {"frequency_cm-1": 1140, "symmetry": "B", "kinetic_energy_and_motion": "H 52%, C 38%"}, {"frequency_cm-1": 1244, "symmetry": "B", "kinetic_energy_and_motion": "H 81%, C 19%; bends C₁₀H₈N₂ groups"}, {"frequency_cm-1": 1257, "symmetry": "A", "kinetic_energy_and_motion": "H 81%, C 19%; bends C₁₀H₈N₂ groups"}, {"frequency_cm-1": 1295, "symmetry": "B", "kinetic_energy_and_motion": "C 66%, H 17%, N 17%"}, {"frequency_cm-1": 1308, "symmetry": "A", "kinetic_energy_and_motion": "C 67%, N 32%; stretches C–N antisymmetrically"}, {"frequency_cm-1": 1318, "symmetry": "A", "kinetic_energy_and_motion": "C 75%, H 24%; stretches C–C"}, {"frequency_cm-1": 1349, "symmetry": "B", "kinetic_energy_and_motion": "O 55%, C 44%; stretches C–O symmetrically"}, {"frequency_cm-1": 1364, "symmetry": "B", "kinetic_energy_and_motion": "H 65%, N 18%, C 17%; bends C₁₀H₈N₂ groups"}, {"frequency_cm-1": 1373, "symmetry": "A", "kinetic_energy_and_motion": "H 77%, C 19%; bends C₁₀H₈N₂ groups"}, {"frequency_cm-1": 1442, "symmetry": "A", "kinetic_energy_and_motion": "C 63%, O 37%; stretches C–O symmetrically"}, {"frequency_cm-1": 1446, "symmetry": "B", "kinetic_energy_and_motion": "C 53%, H 44%"}, {"frequency_cm-1": 1458, "symmetry": "A", "kinetic_energy_and_motion": "C 53%, H 38%; stretches C–C"}, {"frequency_cm-1": 1519, "symmetry": "B", "kinetic_energy_and_motion": "H 49%, C 46%"}, {"frequency_cm-1": 1544, "symmetry": "A", "kinetic_energy_and_motion": "C 54%, H 40%"}, {"frequency_cm-1": 1559, "symmetry": "B", "kinetic_energy_and_motion": "C 72%, N 16%"}, {"frequency_cm-1": 1589, "symmetry": "A", "kinetic_energy_and_motion": "C 82%; stretches C–C"}, {"frequency_cm-1": 1613, "symmetry": "B", "kinetic_energy_and_motion": "C 76%, O 23%; stretches C–O antisymmetrically"}, {"frequency_cm-1": 1619, "symmetry": "A", "kinetic_energy_and_motion": "C 71%, O 29%; stretches C–O antisymmetrically"}, {"frequency_cm-1": 1636, "symmetry": "A", "kinetic_energy_and_motion": "C 83%; stretches C–C antisymmetrically"}, {"frequency_cm-1": 1639, "symmetry": "B", "kinetic_energy_and_motion": "C 84%; stretches C–C antisymmetrically"}, {"frequency_cm-1": 3157, "symmetry": "B", "kinetic_energy_and_motion": "H 92%; stretches C–H"}, {"frequency_cm-1": 3159, "symmetry": "A", "kinetic_energy_and_motion": "H 92%; stretches C–H"}, {"frequency_cm-1": 3162, "symmetry": "B", "kinetic_energy_and_motion": "H 92%; stretches C–H"}, {"frequency_cm-1": 3165, "symmetry": "A", "kinetic_energy_and_motion": "H 92%; stretches C–H"}, {"frequency_cm-1": 3172, "symmetry": "A", "kinetic_energy_and_motion": "H 91%; stretches C–H"}, {"frequency_cm-1": 3173, "symmetry": "B", "kinetic_energy_and_motion": "H 91%; stretches C–H"}, {"frequency_cm-1": 3176, "symmetry": "B", "kinetic_energy_and_motion": "H 91%; stretches C–H"}, {"frequency_cm-1": 3178, "symmetry": "A", "kinetic_energy_and_motion": "H 91%; stretches C–H"}], "optical_modes_by_where_symmetry_allows_them": {"Raman and infrared": "39A + 39B"}}, "structure": {"cell": {"a": 15.517, "b": 5.387, "c": 10.79, "beta": 133.45}, "sites": [["N", "4c", 0.1863, 0, 0.187], ["H", "4c", 0.0835, 0.601, 0.7768], ["H", "4c", 0.0866, 0.4012, 0.3928], ["H", "4c", 0.1934, 0.9078, 0.3791], ["H", "4c", 0.1966, 0.093, 0.0122], ["Co", "2a", 0, 0.9991, 0], ["C", "4c", 0.001, 0.499, 0.0728], ["C", "4c", 0.0653, 0.5009, 0.5652], ["C", "4c", 0.1287, 0.554, 0.7361], ["C", "4c", 0.1305, 0.4478, 0.5225], ["C", "4c", 0.2468, 0.9497, 0.3509], ["C", "4c", 0.2485, 0.0512, 0.1456], ["O", "4c", 0.0021, 0.2917, 0.127], ["O", "4c", 0.0023, 0.7065, 0.1271]], "relaxed_in": "r²SCAN+rVV10", "starting_structure": "a measured one from the Crystallography Open Database"}, "ground_state": {"method": "r²SCAN+rVV10", "program": "dft", "energy_above_hull_meV_per_atom": 207, "magnetic_order": "antiferromagnetic"}, "notes_on_the_results": {"notes": ["The lines' areas aren't calculated. The DFT code gives a magnet's only in a GGA, and in PBEsol without a U this one has no gap, or almost none.", "In its harmonic spectrum, by frozen waves, a mode at Γ or on the zone's boundary is too soft, beside the calculation's noise, to be sure of its frequency or that it's real.", "The remaining notes are on the crystal's structure and ground state.", "The crystal's structure is within 0.1 Å of space group I222.", "The crystal's relaxation began in space group Imm2 with 27 atoms in the primitive cell, and didn't keep that symmetry."]}, "run_times": {"this_property": ["r²SCAN+rVV10 finite-difference Γ-point phonons with their ground state (54 atoms, 40 k-points, spin-polarised): 1.9 h on 16 vCPUs (Intel Xeon).", "PBEsol single point (54 atoms, 25 k-points, spin-polarised): 14 s on 16 vCPUs (AMD EPYC).", "Together these used 30 vCPU-hours."]}}